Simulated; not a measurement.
{"formula": "Na2(OH)Cl", "space_group": "P2_1/m", "property": "spin–orbit splittings at the band edges", "method": {"name": "r²SCAN with spin–orbit coupling", "program": "dft", "known_error": "In our tests on 11 semiconductors with no atom heavier than tellurium, r²SCAN's split-off energies were typically 5% under the measured ones (in Carrier and Wei, arXiv:cond-mat/0403409), while its gaps are usually too narrow, and its spin splittings have had only one test against measurement (Sakano et al., arXiv:1205.3005)."}, "notes": ["The bands, and so the gap, were made self-consistent with spin–orbit coupling, with no atom moved.", "The crystal has an inversion, which with time reversal keeps every level twofold, so no band's spins are split.", "The remaining notes are on the crystal's structure and ground state.", "The gap in r²SCAN is typically 20 to 30% too narrow, by our tests."], "structure": {"cell": {"a": 5.832, "b": 3.634, "c": 7.267, "beta": 102.1}, "sites": [["Na", "2e", 0.189, 0.25, 0.4392], ["Na", "2e", 0.2094, 0.25, 0.8712], ["O", "2e", 0.7977, 0.25, 0.3461], ["H", "2e", 0.6304, 0.25, 0.2997], ["Cl", "2e", 0.7089, 0.25, 0.8291]], "relaxed_in": "r²SCAN", "starting_structure": "a calculated one, made by putting other elements into a structure from the Materials Project or the Crystallography Open Database and relaxing it with the learned potential PET-OMat"}, "values": {"r²SCAN_gap_without_the_coupling_eV": 4.69, "r²SCAN_gap_with_the_coupling_eV": 4.69, "valence_top_at": "Γ", "conduction_bottom_at": "Γ", "valence_spin_splitting_meV": 0, "valence_spin_splitting_coefficient_α_eV_Å": 0, "conduction_spin_splitting_meV": 0, "conduction_spin_splitting_coefficient_α_eV_Å": 0}, "ground_state": {"method": "r²SCAN", "program": "dft", "energy_above_hull_meV_per_atom": 2, "magnetic_order": "none"}, "notes_on_the_results": {"notes": ["Without the coupling, neither edge is a threefold level that lies clear of the other bands, so no split-off energy is given."]}, "run_times": {"this_property": ["r²SCAN+SOC single point with band energies (10 atoms, 72 k-points, with a search for the band edges over many further k-points): 8 s on 16 vCPUs (AMD EPYC)."]}}